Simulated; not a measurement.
{"formula": "PbTaF7", "space_group": "P2_1/m", "property": "electric field gradients and quadrupole couplings", "method": {"name": "r²SCAN", "program": "dft", "known_error": "In our tests on 74 crystals, 83 quadrupole couplings of various elements lay typically 10% from the measured ones, and within 25% four times in five, though small ones can be far off."}, "notes": ["The gradients are for atoms at rest. Vzz is the tensor's principal value of largest size. A coupling is the size of eQVzz/h, for the isotope's tabulated quadrupole moment Q (Stone, IAEA, INDC(NDS)-0833, 2021). A site's number counts its element's sites in the structure's order.", "Spin–orbit coupling is left out, which can move the gradients at and beside Pb and Ta. In our tests it moved some heavy elements' by next to nothing, and Bi's in Bi₂Se₃ by over half.", "We haven't compared a gradient at Pb with measurement, so the known error doesn't cover it.", "The remaining notes are on the crystal's structure and ground state.", "The gap of a halide in r²SCAN is typically 25 to 35% too narrow, by our tests.", "With spin–orbit coupling a gap in r²SCAN is usually too narrow, so it needn't be nearer the real one than the gap without."], "caution": "Some of these results are doubtful; see the notes after them.", "values": {"sites": {"Pb": {"Vzz_1e21_V_per_m2": -4.05, "asymmetry": 0.47}, "Ta": {"Vzz_1e21_V_per_m2": -4.71, "asymmetry": 0.31, "Vzz_axis": "along c", "isotope": "181Ta", "quadrupole_coupling_size_MHz": 361, "highest_NQR_line_MHz": 76.5}, "F1": {"Vzz_1e21_V_per_m2": 9.18, "asymmetry": 0.49}, "F2": {"Vzz_1e21_V_per_m2": 9.73, "asymmetry": 0.55}, "F3": {"Vzz_1e21_V_per_m2": 11.3, "asymmetry": 0.07}, "F4": {"Vzz_1e21_V_per_m2": 8.49, "asymmetry": 0.84}, "F5": {"Vzz_1e21_V_per_m2": 9.18, "asymmetry": 0.48}}}, "structure": {"cell": {"a": 4.9, "b": 7.32, "c": 6.79, "beta": 93.92}, "sites": [["Pb", "2e", 0.0147, 0.25, 0.3187], ["Ta", "2e", 0.4639, 0.25, 0.7841], ["F", "2e", 0.1614, 0.25, 0.9488], ["F", "2e", 0.5937, 0.25, 0.5118], ["F", "2e", 0.6381, 0.25, 0.0543], ["F", "4f", 0.1969, 0.0774, 0.6403], ["F", "4f", 0.3264, 0.5303, 0.2097]], "relaxed_in": "r²SCAN", "starting_structure": "a calculated one from the Materials Project"}, "ground_state": {"method": "r²SCAN", "program": "dft", "energy_above_hull_meV_per_atom": 0, "magnetic_order": "none"}, "notes_on_the_results": {"notes": ["By Löwdin's projections, Ta's d orbitals hold 2.50 electrons, and dxy + dx²−y² − (dxz + dyz)/2 − dz² is 0.00, with z along the axis of Vzz. These counts move charge from anions to cations, so they compare only between sites with like neighbours, and to about 0.03 electron. A positive imbalance makes Vzz more positive, but uneven p orbitals, which aren't counted, often outweigh it.", "Where the asymmetry is near 1, Vzz's sign and axis say little."]}, "run_times": {"this_property": ["r²SCAN single point with electric field gradients (18 atoms, 168 k-points): 8 s on 16 vCPUs (AMD EPYC).", "r²SCAN single point (18 atoms, 168 k-points): 10 s on 16 vCPUs (AMD EPYC).", "Together these used 4.8 vCPU-minutes."]}}